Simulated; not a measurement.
{"formula": "CsV3F9", "space_group": "P6/mmm", "property": "relaxed structure and formation energy", "method": {"name": "r²SCAN+U (U = 1 eV on V)", "program": "dft", "known_error": "On oxides and halides with a U in our tests, it missed measured formation enthalpies by 0.03 eV per atom and volumes by 1% on average. Its competing phases and elements may have used any of our builds. Put on one zero, their energies agreed within 0.13 meV per atom in nine of ten, but about one magnetic run in fifty ended in another state."}, "notes": ["A learned potential took the relaxation's first steps, and DFT finished it. No distortion of lower symmetry was looked for, except any that an order of spins or orbitals brings, so the crystal may be unstable against one.", "The hull is built from a list of measured and predicted phases of these elements, in the same method. Most of those were relaxed by a learned potential and then loosely by DFT, which in a few left the potential's cell as it was.", "The energies of the metals with a U, and of O₂, F₂ and Cl₂, each have a shift that is fitted to measured formation enthalpies.", "In our tests on fluorides of Cr and Co, the method favoured the metal's higher valence by about 0.2 eV per metal atom, which bears on the energy above the hull.", "The states at the Fermi level are averaged over about 0.1 eV.", "A label such as F1 counts that element's sites, in the structure's order.", "The formation energy is relative to bcc Cs, V's fitted energy and F₂'s fitted energy.", "Our list of phases has no other structure of this formula, so none was compared.", "r²SCAN+U can choose the wrong magnetic order, or give one to a crystal that really has none."], "caution": "Some of these results are doubtful; see the notes after them.", "values": {"formation_energy_eV_per_atom": -3.198, "energy_above_hull_meV_per_atom": 0, "band_gap_eV": 0.0, "states_at_fermi_level_per_eV_per_atom": 0.28, "unenhanced_sommerfeld_coefficient_mJ_per_K2_per_mol_of_atoms": 0.66, "density_g_per_cm3": 3.93, "volume_Å3_per_atom": 14.86, "magnetic_order": "ferromagnetic", "kind_of_order_is_decided_in_this_method": true, "net_moment_μB_per_formula_unit": 7.0, "dimensions_of_bonding": 3, "is_polar": false, "nearest_neighbours_Å": {"V–F": 1.96, "Cs–F": 3.3}, "neighbours": {"Cs": "18 F (12 at 3.30 and 6 at 3.77 Å)", "V": "6 F (2 at 1.96 and 4 at 1.98 Å) [VF₆ octahedron, angles 84 to 96°]", "F1": "2 V at 1.96 Å (180° apart) and 2 Cs at 3.77 Å", "F2": "2 V at 1.98 Å (144° apart) and 2 Cs at 3.30 Å"}, "shortest_distances_of_other_pairs_Å": {"V–V": 3.77, "Cs–Cs": 3.92}, "lowest_mixture_of_other_formulas": [{"formula": "CsV2F6", "space_group": "Fd-3m", "share_of_atoms": 0.692, "formation_energy_eV_per_atom": -3.189, "structure_is_from": "our own calculations"}, {"formula": "VF3", "space_group": "R-3c", "share_of_atoms": 0.308, "formation_energy_eV_per_atom": -3.192}], "energy_above_that_mixture_meV_per_atom": -8}, "structure": {"cell": {"a": 7.543, "c": 3.92}, "sites": [["Cs", "1a", 0, 0, 0], ["V", "3g", 0.5, 0, 0.5], ["F", "3f", 0.5, 0, 0], ["F", "6m", 0.2031, 0.4062, 0.5]], "relaxed_in": "r²SCAN+U (U = 1 eV on V)", "before_relaxation": {"source": "a calculated one from the Alexandria database", "space_group": "P6/mmm", "cell": {"a": 7.709, "c": 3.989}, "sites": [["Cs", "1a", 0, 0, 0], ["V", "3g", 0.5, 0, 0.5], ["F", "3f", 0.5, 0, 0], ["F", "6m", 0.2037, 0.4074, 0.5]]}}, "notes_on_the_results": {"notes": ["Through its 6 F, V shares corners with 6 V (V–F–V 144 to 180°). That count leaves out Cs.", "The relaxed crystal is itself among the listed phases, one from Alexandria.", "Occupations of the d shells' natural orbitals, out of 1 for each spin, with U = 1 eV on V: V, majority 0.99, 0.98, 0.43, 0.16 × 2 and minority 0.14 × 2, 0.06, 0.05 × 2.", "The electrons with a U may settle in several states, and this is the lowest that a search found in this cell.", "The crystal comes out as a metal with its U, which suits insulators: a U favours moments, and an order of charges or orbitals that would open a gap can be missed."]}, "run_times": {"relaxation_and_ground_state": ["The learned potential PET-OMat, first guess at the structure, which DFT may not use (13 atoms): 11 s on 4 vCPUs (AMD EPYC).", "r²SCAN+U single point, 10 runs (13 atoms): from 6 s to 30 s (both of those: 54 k-points, spin-polarised) on 4 vCPUs, summing to 2.9 min.", "r²SCAN+U single point, 10 runs (spin-polarised): from 8 s (13 atoms, 637 k-points) to 81 s (13 atoms, 784 k-points) on 16 vCPUs, summing to 5.7 min.", "r²SCAN+U search for the lowest filling of the orbitals, 2 runs (13 atoms, 16 k-points, spin-polarised, light settings): 8 s to 2.7 min each on 4 vCPUs (Intel Xeon).", "r²SCAN+U relaxation, 4 runs (spin-polarised): from 15 s (13 atoms, 250 k-points, 5 steps) to 53 s (26 atoms, 5×5×5 k-mesh, 7 steps) on 16 vCPUs (Intel Xeon), summing to 2.4 min.", "r²SCAN+U single point with band energies, 2 runs (13 atoms, 784 k-points, spin-polarised): 26 s (bands at 128 k-points) and 28 s (bands at 12 k-points) on 16 vCPUs (Intel Xeon).", "Together these used 2.8 vCPU-hours."]}}